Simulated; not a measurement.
{"formula": "K2Pu2O7", "space_group": "C2/c", "property": "relaxed structure and formation energy", "method": {"name": "r²SCAN", "program": "dft", "known_error": "On compounds of Pa to Cm in our tests, with or without rVV10, it missed over 50 measured formation enthalpies by 0.07 to 0.08 eV per atom and 147 volumes by 2.2% on average."}, "notes": ["A learned potential took the relaxation's first steps, and DFT finished it. No distortion of lower symmetry was looked for, except any that an order of spins or orbitals brings, so the crystal may be unstable against one.", "The values with spin–orbit coupling rest on a further run, with no atom moved and the spins started along c. All the others leave it out. With Pa to Cm we haven't tested the coupling's effect on the formation energy against measurement, and it can differ much between functionals and between programs.", "The hull is built from a list of measured and predicted phases of these elements, in the same method. Most of those were relaxed by a learned potential and then loosely by DFT, which in a few left the potential's cell as it was.", "In our tests the cohesive energies of Th to Cm missed by up to 1 eV per atom.", "The density takes Pu's mass number as 244.", "A label such as K1 counts that element's sites, in the structure's order.", "The formation energy is relative to bcc K, distorted δ-Pu (not its usual form, antiferromagnetic in r²SCAN, unlike the real metal) and O₂ molecules.", "A partly filled 5f shell has several states in r²SCAN, and a calculation can end in one that is up to 0.1 eV per atom above the lowest, with another gap and another ranking of the magnetic orders. An order of the 5f electrons can distort a crystal far more here than it really does: in our tests it strained a cubic one by 3.5%.", "The moments on plutonium are the spins alone, without the orbital moment, which opposes the spin and is usually as large or larger. The real moments on plutonium, and their order, may be quite different, or they may vanish.", "Plutonium has no stable isotope, so this crystal is radioactive.", "r²SCAN can choose the wrong magnetic order, or give one to a crystal that really has none."], "caution": "Some of these results are doubtful; see the notes after them.", "values": {"formation_energy_eV_per_atom": -2.6, "energy_above_hull_meV_per_atom": 40, "cohesive_energy_eV_per_atom": 5.15, "band_gap_eV": 0.54, "gap_is_direct": false, "least_direct_gap_eV": 0.69, "density_g_per_cm3": 6.22, "volume_Å3_per_atom": 16.47, "magnetic_order": "ferromagnetic", "kind_of_order_is_decided_in_this_method": false, "net_moment_μB_per_formula_unit": 4.0, "formation_energy_with_spin_orbit_eV_per_atom": -2.682, "band_gap_with_spin_orbit_eV": 0.46, "dimensions_of_bonding": 3, "is_polar": false, "nearest_neighbours_Å": {"Pu–O": 1.83, "K–O": 2.62}, "neighbours": {"K1": "8 O at 2.77 to 3.03 Å", "K2": "8 O at 2.62 to 3.10 Å [KO₈ hexagonal bipyramid]", "Pu1": "6 O (2 at 1.92, 2 at 2.12 and 2 at 2.14 Å) [PuO₆ octahedron, uneven bonds]", "Pu2": "6 O (2 at 1.83, 2 at 2.10 and 2 at 2.34 Å, the nearest two 180° apart) [PuO₆ octahedron, uneven bonds, angles 84 to 96°]", "O1 and O3": "2 Pu at 2.10 to 2.14 Å (138 to 145° apart) and 2 K at 2.81 to 3.10 Å", "O2": "2 Pu at 1.92 and 2.34 Å (139° apart) and 2 K at 2.82 and 3.03 Å", "O4": "1 Pu at 1.83 Å and 3 K (1 at 2.62, 1 at 2.77 and 1 at 2.79 Å)"}, "shortest_distances_of_other_pairs_Å": {"K–K": 3.96, "K–Pu": 3.96, "Pu–Pu": 3.96}, "lowest_mixture_of_other_formulas": [{"formula": "K5Pu3O12", "space_group": "P-62m", "share_of_atoms": 0.455, "formation_energy_eV_per_atom": -2.46, "structure_is_from": "Alexandria"}, {"formula": "KPuO4", "space_group": "C2/c", "share_of_atoms": 0.409, "formation_energy_eV_per_atom": -2.392, "structure_is_from": "Alexandria"}, {"formula": "PuO2", "space_group": "Fm-3m", "share_of_atoms": 0.136, "formation_energy_eV_per_atom": -3.581, "structure_is_from": "the Materials Project"}], "energy_above_that_mixture_meV_per_atom": -15}, "structure": {"cell": {"a": 13.639, "b": 8.091, "c": 8.085, "beta": 125.67}, "sites": [["K", "4a", 0, 0, 0], ["K", "4c", 0.25, 0.25, 0], ["Pu", "4b", 0, 0.5, 0], ["Pu", "4d", 0.25, 0.25, 0.5], ["O", "4e", 0, 0.5787, 0.25], ["O", "8f", 0.1203, 0.3338, 0.1604], ["O", "8f", 0.1364, 0.319, 0.5849], ["O", "8f", 0.168, 0.0541, 0.4137]], "relaxed_in": "r²SCAN", "before_relaxation": {"source": "a calculated one from the Alexandria database", "space_group": "Imma", "cell": {"a": 8.093, "b": 11.113, "c": 8.242}, "sites": [["K", "4a", 0, 0, 0], ["K", "4c", 0.25, 0.25, 0.25], ["Pu", "4b", 0, 0, 0.5], ["Pu", "4d", 0.25, 0.25, 0.75], ["O", "4e", 0, 0.25, 0.8302], ["O", "8h", 0, 0.0819, 0.303], ["O", "16j", 0.2014, 0.1215, 0.5802]]}}, "notes_on_the_results": {"notes": ["The crystal's relaxation began in space group Imma with 22 atoms in the primitive cell, and didn't keep that symmetry.", "Through its 6 O, Pu1 shares corners with 6 Pu (Pu–O–Pu 138 to 145°). Through its 6 O, Pu2 shares corners with 4 Pu (Pu–O–Pu 138 to 139°). That count leaves out K.", "The crystal lies 40 meV per atom above another structure of this formula, one built by analogy with a form of K₂U₂O₇, in space group P-1. That structure has a formation energy of −2.639 eV per atom and 16.3 Å³ per atom, and is listed with 22 atoms in its primitive cell. On its own mesh of k-points, that structure's gap is 0.5 eV in r²SCAN (a full calculation may find another magnetic order, and a gap that differs by about 1 eV).", "The magnetic order is undecided, since an order that lay near or below parallel spins in rougher runs has no final run on this structure.", "The band gap is indirect, from a point near k = (0.62, 0.01, −0.52) to the zone-boundary point k = (0.5, 0.5, 0). Both edges of the gap belong to the majority spin. The least direct gap within one spin lies at the zone-boundary point k = (0.5, 0.5, 0). r²SCAN puts the filled 5f levels of plutonium too high and the empty ones too low, so the real gap may be much wider than r²SCAN's, as it was by 1.5 to 2 eV in our tests of three dioxides. Here k is in the reciprocal axes of the conventional cell.", "Spin–orbit coupling changes the gap by at most a third, and on average narrows the direct gaps by under a third of the least one, so the bands are taken not to be inverted by it."]}, "run_times": {"relaxation_and_ground_state": ["The learned potential PET-OMat, first guess at the structure, which DFT may not use (22 atoms): 11 s on 4 vCPUs (AMD EPYC).", "r²SCAN single point, 6 runs (22 atoms): from 48 s (45 k-points, light settings) to 3.1 min (48 k-points, spin-polarised, light settings) on 4 vCPUs (Intel Xeon), summing to 13 min.", "r²SCAN single point, 30 runs (spin-polarised): from 29 s (22 atoms, 45 k-points, light settings) to 8.6 min (44 atoms, 64 k-points) on 16 vCPUs, summing to 82 min.", "r²SCAN relaxation, 6 runs (spin-polarised): from 2.6 min (22 atoms, 5×5×5 k-mesh, 6 steps) to 52 min (44 atoms, 30 k-points, 20 steps) on 16 vCPUs, summing to 2.1 h.", "r²SCAN single point with band energies, 4 runs (22 atoms, spin-polarised): from 69 s (36 k-points, bands at 15 k-points) to 4.3 min (5×5×5 k-mesh, bands at 57 k-points) on 16 vCPUs, summing to 10 min.", "r²SCAN+SOC single point with band energies, 2 runs (22 atoms, 36 k-points): 5.8 min (bands at 15 k-points) and 26 min (with a search for the band edges over many further k-points) on 16 vCPUs (AMD EPYC).", "Together these used 67 vCPU-hours."]}}